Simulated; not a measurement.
{"formula": "Li2AgZnF6", "space_group": "P1", "property": "refractive index and optical absorption", "method": {"name": "r²SCAN by independent particles, moved to HSE06's gap, without excitons, local fields, phonons or spin–orbit coupling", "program": "dft", "known_error": "We have no test on magnets, and in our tests on 54 other crystals with direct gaps over 1.2 eV, it missed the refractive index measured below the gap by 3% on average."}, "notes": ["The onsets share the error of HSE06's gap. We have no test on such magnets, and in our tests on 44 magnetic insulators of 3d metals HSE06 missed the measured gap by 0.7 eV on average.", "The remaining notes are on the crystal's structure and ground state.", "r²SCAN can choose the wrong magnetic order, or give one to a crystal that really has none."], "caution": "Some of these results are doubtful; see the notes after them.", "values": {"refractive_index_at_long_wavelengths": 1.61, "electronic_permittivity": 2.59, "refractive_index_at_589_nm": 1.66, "refractive_index_at_589_nm_by_polarisation": {"at 58° from b": 1.51, "at 25° from a": 1.73, "at 14° from c": 1.74}, "birefringence_at_long_wavelengths": 0.174, "birefringence_at_589_nm": 0.226, "abbe_number": 10, "onset_of_direct_absorption_at_1_per_μm_eV": 2.96, "onset_above_band_gap_eV": 0.06, "onset_of_direct_absorption_at_10_per_μm_eV": 3.1, "direct_absorption_at_589_nm_per_μm": 0, "efficiency_of_an_ideal_solar_cell_0.5_μm_thick_by_direct_absorption_percent": 4.3}, "structure": {"cell": {"a": 5.118, "b": 5.273, "c": 5.453, "alpha": 64.54, "beta": 89.72, "gamma": 61.42}, "sites": [["Li", "1a", 0, 0, 0], ["Li", "1a", 0.4756, 0.9792, 0.5128], ["Ag", "1a", 0.761, 0.4316, 0.3694], ["Zn", "1a", 0.2668, 0.4309, 0.8802], ["F", "1a", 0.0355, 0.5882, 0.1463], ["F", "1a", 0.214, 0.8729, 0.7207], ["F", "1a", 0.3132, 0.003, 0.1684], ["F", "1a", 0.5273, 0.2426, 0.6499], ["F", "1a", 0.6791, 0.2268, 0.1459], ["F", "1a", 0.8632, 0.5628, 0.66]], "relaxed_in": "r²SCAN", "starting_structure": "a calculated one from the Alexandria database"}, "ground_state": {"method": "r²SCAN", "program": "dft", "energy_above_hull_meV_per_atom": 40, "magnetic_order": "antiferromagnetic"}, "notes_on_the_results": {"notes": ["Every transition is moved up by 1.78 eV, which makes the least direct gap 2.96 eV, as in HSE06. The band gap in HSE06 is 2.90 eV, and without phonons nothing is absorbed between the two.", "The transition across r²SCAN's least direct gap is forbidden or nearly so: its Kane energy 2|p|²/m is under 0.01 eV. No transition at that point up to 3.0 eV higher has a mean Kane energy of 1 eV.", "The polarisations' onsets lie close together: their spread, from where one reaches 1 per μm to where all do, is 0.02 eV.", "Up to 10 eV, the mean ε₂, smoothed by 0.1 eV, has peaks of 1.2 at 3.1 eV, 1.4 at 4.1 eV, 1.9 at 5.7 eV and 0.44 at 7.2 eV.", "Sunlight (AM1.5G) offers 2.5 mA/cm² above the band gap of 2.90 eV, of which a film 500 nm thick on a mirror, with no reflection at its front, absorbs 1.8 by direct transitions. With only the radiative loss of a perfect absorber with that gap, a film's efficiency would be 4.3%. That is as uncertain as the absorption near the edge.", "The shift exceeds the gap that it corrects, so the strength of the absorption near the edge is uncertain. Where that absorption is strong, the index is uncertain too, even at long wavelengths. In a magnet one shift for all transitions is crude, and those within an ion's own shell, which colour many such crystals, are missing.", "The remaining notes are on the crystal's structure and ground state.", "Without a U, the gap in r²SCAN of a compound with moments on an open d shell can be several times too narrow."]}, "run_times": {"this_property": ["HSE06 single point with band energies (20 atoms, 32 k-points, bands at 2 k-points, spin-polarised): 83 s on 16 vCPUs (Intel Xeon).", "r²SCAN single point with independent-particle optics (20 atoms, 192 k-points, 96-point k-mesh for the optics, 132 bands, k·p interpolation between the k-points, spin-polarised): 1.7 min on 16 vCPUs (Intel Xeon).", "r²SCAN single point with independent-particle optics (20 atoms, 192 k-points, 1 k-point for the optics, 25 empty bands, spin-polarised): 2.2 min on 16 vCPUs (Intel Xeon).", "Together these used 85 vCPU-minutes."]}}